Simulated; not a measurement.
{"formula": "YMg2Cu9", "space_group": "P6_3/mmc", "property": "dilute substitutional solute", "of": {"solute": "Sn"}, "method": {"name": "r²SCAN supercell, relaxed in a fixed cell and corrected for its strain", "program": "dft", "known_error": "In pure non-magnetic metals, plain r²SCAN missed 22 measured heats of solution by 0.13 eV on average and up to 0.5, 32 changes of volume by 0.6 Å³ and up to 3.8, with transition metals' the worst, and 18 bindings with a vacancy by 0.07 eV and up to 0.2, and all three heats at saturation were 0.3 to 0.7 eV too high; no compound was checked."}, "notes": ["One atom of Sn took the place of one of Mg or Cu or Y in a supercell of 96 atoms that repeats every 9.9 Å, and the atoms were relaxed in the fixed cell. Each of six unlike sites was calculated.", "An element's sites are numbered in the order in which the structure lists them."], "values": {"replaces": "Mg", "heat_of_solution_from_its_element_eV": -0.32, "chemical_potential_of_the_replaced_atom_for_that_heat_from_its_element_eV": -0.43, "heat_of_solution_at_saturation_eV": 0.5, "change_of_volume_Å3_per_solute_atom": 1.1}, "structure": {"cell": {"a": 4.965, "c": 16.014}, "sites": [["Y", "2c", "1/3", "2/3", 0.25], ["Mg", "4f", "1/3", "2/3", 0.0324], ["Cu", "2a", 0, 0, 0], ["Cu", "2b", 0, 0, 0.25], ["Cu", "2d", "1/3", "2/3", 0.75], ["Cu", "12k", 0.1678, 0.3356, 0.6234]], "relaxed_in": "r²SCAN", "starting_structure": "a calculated one from the Materials Project"}, "ground_state": {"method": "r²SCAN", "program": "dft", "energy_above_hull_meV_per_atom": 0, "magnetic_order": "none"}, "notes_on_the_results": {"notes": ["Its heat of solution on Mg is −0.32 eV, counted from grey Sn (space group Fd-3m), so dissolving it gives off heat. That is for the growth of the host that favours the solute most, with a chemical potential, counted from the element at 0 K, of −0.43 eV for Mg, in equilibrium with elemental Cu and solid YCu₅ from the Materials Project. The heat would be 0.01 eV on Cu4, 0.13 eV on Cu1, 0.14 eV on Cu2, 0.20 eV on Cu3 and 0.55 eV on Y, in the growth that favours each. So those differences needn't be site preferences. The Sn prefers the site of Mg to that of Cu4 by 0.44 eV where the host is grown poorest in Mg, the site of Mg to that of Cu4 by 0.08 eV where it is poorest in Cu, and the site of Mg to that of Cu4 by 0.38 eV where it is poorest in Y. At saturation the heat on Mg is 0.50 eV, with chemical potentials, counted from the elements at 0 K, of −0.77 eV for Sn and −0.38 eV for Mg, in equilibrium with elemental Cu, solid MgCu₂ from the Materials Project and solid YCuSn from our own calculations. That heat depends on how stable solid YCuSn really is, for which only a predicted structure was used. The higher the heat at saturation, the less dissolves. r²SCAN puts grey tin about 0.1 eV too low beside the metal, which raises a heat that is counted from it.", "With the Sn on Mg, relaxing moves the nearest atoms: 12 Cu by 0.02 Å outwards on average; 3 Mg by 0.01 Å outwards. The Sn ends 0.04 Å off the site, and as nearest neighbours has 12 Cu at 2.88 to 2.97 Å, 3 Mg at 3.08 Å and 1 Y at 3.43 Å. By the cell's stress and the host's bulk modulus, each atom of Sn would swell the crystal by 1.1 Å³, or 8% of a mean atom's volume. This state has no moments, and no run started with one on the solute.", "On Cu4 the Sn would change the volume by +12.1 Å³, and has 7 Cu at 2.56 to 2.59 Å and 3 Mg at 2.97 Å. On Cu1 it would change the volume by +12.5 Å³, and has 6 Cu at 2.55 Å and 6 Mg at 3.01 Å. On Cu2 it would change the volume by +12.1 Å³, and has 9 Cu at 2.60 to 2.85 Å and 3 Y at 3.00 Å. On Cu3 it would change the volume by +12.8 Å³, and has 9 Cu at 2.58 to 2.86 Å and 3 Y at 3.01 Å. On Y it would change the volume by −3.3 Å³, and has 18 Cu at 2.74 to 3.24 Å.", "No site between the atoms was calculated. Each cell was relaxed again after the Sn had been pushed 0.3 Å off its place, so that no symmetry could hold it. That gained no more than 0.02 eV. A lower form may still have been missed. Zero-point motion and the entropy of vibrations are left out."]}, "run_times": {"this_property": ["Choice of a supercell: 1 s on 16 vCPUs (Intel Xeon).", "r²SCAN single point, 15 runs: from 32 s (24 atoms, 576 k-points) to 14 min (96 atoms, 144 k-points) on 16 vCPUs (Intel Xeon), summing to 61 min.", "r²SCAN relaxation in a fixed cell, 18 runs (96 atoms, 18 k-points): from 43 s (4 steps) to 7.7 min (5 steps) on 16 vCPUs, summing to 58 min.", "Together these used 32 vCPU-hours.", "Its runs, timed or not, include those on the perfect crystal, but not any shared ones behind its elements' energies and its competing phases."]}}